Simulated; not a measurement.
{"formula": "Na5Dy4Si4O16F", "space_group": "I-4", "property": "electric field gradients and quadrupole couplings", "method": {"name": "r²SCAN", "program": "our DFT code", "known_error": "In our tests on 74 crystals, 83 quadrupole couplings of various elements lay typically 10% from the measured ones, and within 25% four times in five, though small ones can be far off."}, "notes": ["The gradients are for atoms at rest. Vzz is the tensor's principal value of largest size. A coupling is the size of eQVzz/h, for the isotope's tabulated quadrupole moment Q (Stone, IAEA, INDC(NDS)-0833, 2021). A site's number counts its element's sites in the structure's order.", "Any hyperfine field from the 4f moments of Dy is left out.", "The remaining notes are on the crystal's structure and ground state.", "Dy is calculated as trivalent, with its 4f electrons held in the core, so their moment and levels are left out. Its PAW file is pslibrary's, regenerated with an added f projector that was set by agreement with VASP.", "The gap in r²SCAN is usually too narrow, but the 4f levels that are left out, above all Pr's and Tb's, can really lie inside a wide gap, and make the real one narrower still."], "structure": {"cell": {"a": 11.538, "c": 5.396}, "sites": [["Na", "2a", 0, 0, 0], ["Na", "8g", 0.0891, 0.3946, 0.4897], ["Dy", "8g", 0.1155, 0.8179, 0.4759], ["Si", "8g", 0.1039, 0.247, 0.9888], ["O", "8g", 0.0336, 0.2071, 0.7414], ["O", "8g", 0.0488, 0.1853, 0.2322], ["O", "8g", 0.1097, 0.3873, 0.0179], ["O", "8g", 0.2034, 0.7636, 0.0676], ["F", "2b", 0, 0, 0.5]], "relaxed_in": "r²SCAN", "starting_structure": "a calculated one from the Materials Project"}, "values": {"sites": {"Na1": {"Vzz_1e21_V_per_m2": -0.085, "asymmetry": 0.0, "Vzz_axis": "along c (towards a neighbouring F)", "isotope": "23Na", "quadrupole_coupling_size_MHz": 0.214, "highest_NQR_line_MHz": 0.107}, "Na2": {"Vzz_1e21_V_per_m2": -1.16, "asymmetry": 0.43, "Vzz_axis": "towards a neighbouring O", "isotope": "23Na", "quadrupole_coupling_size_MHz": 2.92, "highest_NQR_line_MHz": 1.51}, "Dy": {"Vzz_1e21_V_per_m2": null}, "Si": {"Vzz_1e21_V_per_m2": 1.24, "asymmetry": 0.27}, "O1": {"Vzz_1e21_V_per_m2": 3.8, "asymmetry": 0.26, "isotope": "17O", "quadrupole_coupling_size_MHz": 2.35, "highest_NQR_line_MHz": 0.696}, "O2": {"Vzz_1e21_V_per_m2": 4.0, "asymmetry": 0.33, "isotope": "17O", "quadrupole_coupling_size_MHz": 2.48, "highest_NQR_line_MHz": 0.728}, "O3": {"Vzz_1e21_V_per_m2": 3.38, "asymmetry": 0.6, "isotope": "17O", "quadrupole_coupling_size_MHz": 2.09, "highest_NQR_line_MHz": 0.591}, "O4": {"Vzz_1e21_V_per_m2": 3.44, "asymmetry": 0.66, "isotope": "17O", "quadrupole_coupling_size_MHz": 2.13, "highest_NQR_line_MHz": 0.595}, "F": {"Vzz_1e21_V_per_m2": -4.18, "asymmetry": 0.0}}}, "ground_state": {"method": "r²SCAN", "program": "our DFT code", "energy_above_hull_meV_per_atom": 0, "magnetic_order_without_4f_moments": "none"}, "notes_on_the_results": {"notes": ["In 10²¹ V/m², Vzz comes out as −12.6 (asymmetry 0.43) at Dy. That isn't given as a value, since the 4f electrons are frozen as a round shell, which leaves out their own gradient."]}, "run_times": {"this_property": ["Our DFT code, r²SCAN single point with electric field gradients (30 atoms, 160 k-points): 16 s on 16 vCPUs (AMD EPYC)."]}}